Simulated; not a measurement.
{"formula": "Sc2Ga3Si2", "space_group": "C2/m", "property": "relaxed structure and formation energy", "method": {"name": "r²SCAN", "program": "dft", "known_error": "On alloys and other crystals with few anions or none in our tests, it missed measured formation enthalpies by 0.05 eV per atom and volumes by 1.5% on average. Its competing phases and elements may have used any of our builds. Put on one zero, their energies agreed within 0.13 meV per atom in nine of ten, but about one magnetic run in fifty ended in another state."}, "notes": ["A learned potential took the relaxation's first steps, and DFT finished it. No distortion of lower symmetry was looked for, except any that an order of spins or orbitals brings, so the crystal may be unstable against one.", "The hull is built from a list of measured and predicted phases of these elements, in the same method. Most of those were relaxed by a learned potential and then loosely by DFT, which in a few left the potential's cell as it was.", "In our tests the cohesive energies of 22 transition metals missed by 0.4 eV per atom on average, and a compound carries its elements' errors in proportion.", "The states at the Fermi level are averaged over about 0.1 eV.", "A label such as Ga1 counts that element's sites, in the structure's order.", "The formation energy is relative to hcp Sc (ferromagnetic in r²SCAN, unlike the real metal; the moments lower that metal by about 40 meV per Sc atom), α-Ga and diamond Si.", "Our list of phases has no other structure of this formula, so none was compared."], "structure": {"cell": {"a": 9.727, "b": 3.879, "c": 6.4, "beta": 100.03}, "sites": [["Sc", "4i", 0.3853, 0, 0.6882], ["Ga", "2a", 0, 0, 0], ["Ga", "4i", 0.3015, 0, 0.1432], ["Si", "4i", 0.0986, 0, 0.6281]], "relaxed_in": "r²SCAN", "before_relaxation": {"source": "a calculated one from the Alexandria database", "space_group": "C2/m", "cell": {"a": 9.768, "b": 3.914, "c": 6.429, "beta": 99.77}, "sites": [["Sc", "4i", 0.3859, 0, 0.6861], ["Ga", "2a", 0, 0, 0], ["Ga", "4i", 0.3003, 0, 0.1445], ["Si", "4i", 0.0993, 0, 0.6264]]}}, "values": {"formation_energy_eV_per_atom": -0.494, "energy_above_hull_meV_per_atom": 47, "cohesive_energy_eV_per_atom": 4.2, "band_gap_eV": 0.0, "states_at_fermi_level_per_eV_per_atom": 0.27, "unenhanced_sommerfeld_coefficient_mJ_per_K2_per_mol_of_atoms": 0.64, "density_g_per_cm3": 4.96, "volume_Å3_per_atom": 16.99, "magnetic_order": "none", "dimensions_of_bonding": 3, "is_polar": false, "nearest_neighbours_Å": {"Si–Si": 2.3, "Ga–Si": 2.52, "Sc–Si": 2.75}, "neighbours": {"Sc": "5 Si (1 at 2.75, 2 at 2.83 and 2 at 2.91 Å), 7 Ga at 2.87 to 3.44 Å and 1 Sc at 3.56 Å", "Ga1": "2 Si at 2.72 Å, 4 Sc at 2.87 Å and 6 Ga (2 at 2.92 and 4 at 2.99 Å) [cuboctahedron]", "Ga2": "2 Si at 2.52 Å, 5 Ga (2 at 2.74, 1 at 2.92 and 2 at 2.99 Å) and 4 Sc (2 at 2.99, 1 at 3.05 and 1 at 3.16 Å)", "Si": "1 Si at 2.30 Å, 3 Ga (2 at 2.52 and 1 at 2.72 Å) and 5 Sc (1 at 2.75, 2 at 2.83 and 2 at 2.91 Å)"}, "lowest_mixture_of_other_formulas": [{"formula": "ScGa3", "space_group": "Pm-3m", "share_of_atoms": 0.571, "formation_energy_eV_per_atom": -0.513, "structure_is_from": "the Materials Project"}, {"formula": "ScSi", "space_group": "Cmcm", "share_of_atoms": 0.286, "formation_energy_eV_per_atom": -0.87, "structure_is_from": "the Materials Project"}, {"formula": "Si", "share_of_atoms": 0.143}], "energy_above_that_mixture_meV_per_atom": 47}, "notes_on_the_results": {"notes": ["No moments survive from a start with parallel spins."]}, "run_times": {"relaxation_and_ground_state": ["The learned potential PET-MAD, first guess at the structure, which DFT may not use (7 atoms): 17 s on 4 vCPUs (AMD EPYC).", "r²SCAN single point, 3 runs (7 atoms): from 8 s (72 k-points, spin-polarised) to 19 s (288 k-points, spin-polarised, light settings) on 4 vCPUs (AMD EPYC), summing to 39 s.", "r²SCAN single point (7 atoms, 784 k-points): 9 s on 16 vCPUs (AMD EPYC).", "r²SCAN relaxation, 2 runs (7 atoms): 9 s (360 k-points, 7 steps) and 12 s (784 k-points, 3 steps) on 16 vCPUs (AMD EPYC).", "r²SCAN single point with band energies (7 atoms, 400 k-points, bands at 533 k-points): 11 s on 16 vCPUs (AMD EPYC).", "Together these used 15 vCPU-minutes."]}}